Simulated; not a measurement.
{"formula": "CsRb2Cu2Cl6", "space_group": "C2/m", "property": "Bader charges", "method": {"name": "r²SCAN+U+rVV10 (U = 3 eV on Cu), with Bader's analysis of the density", "program": "our DFT code", "known_error": "In our tests on over 100 crystals, our DFT code's and VASP's mean charges of an element differed by 0.01 e in the median, and by about 0.3 e at most, in perchlorates, where our DFT code's match a calculation with all the electrons."}, "notes": ["A Bader charge is not an oxidation state: in a salt it's usually smaller, and in an alloy it also counts how the atoms share the space.", "Our own script averages the atoms' charges, and gives any maximum of the density on a bond between two like atoms of a non-metal or metalloid to those atoms.", "Electrons between the atoms, as in an electride, count as an atom's unless the density has a maximum there.", "The remaining notes are on the crystal's structure and ground state.", "r²SCAN+U+rVV10 can choose the wrong magnetic order, or give one to a crystal that really has none."], "caution": "The crystal's structure or ground state is in some doubt; see the notes after the results.", "values": {"mean_charges_e": {"Cs": 0.87, "Rb": 0.87, "Cu": 0.79, "Cl": -0.7}, "mean_basin_volumes_Å3": {"Cs": 37.5, "Rb": 27.4, "Cu": 14.5, "Cl": 33.5}}, "structure": {"cell": {"a": 10.543, "b": 7.156, "c": 9.689, "beta": 106.77}, "sites": [["Cs", "2a", 0, 0, 0], ["Rb", "4i", 0.1863, 0, 0.6088], ["Cu", "4i", 0.4853, 0, 0.1721], ["Cl", "4i", 0.3274, 0, 0.9611], ["Cl", "8j", 0.0442, 0.2512, 0.3153]], "relaxed_in": "r²SCAN+U+rVV10 (U = 3 eV on Cu)", "starting_structure": "a calculated one from the Alexandria database"}, "ground_state": {"method": "r²SCAN+U+rVV10", "program": "our DFT code", "energy_above_hull_meV_per_atom": 72, "magnetic_order": "ferromagnetic", "kind_of_order_is_decided_in_this_method": false}, "notes_on_the_results": {"notes": ["The basins leave out 8% of the cell, where the density is under 0.001 electrons per bohr³.", "The remaining notes are on the crystal's structure and ground state.", "The crystal's relaxation moved far from the starting structure.", "The magnetic order is undecided, since the lowest states are too close to rank with confidence.", "The ground state's Fermi level lies about 0.2 eV above a gap of about 0.6 eV, with 1 electron between them for every 11 atoms, and about 0.2 eV below a gap of about 3.5 eV, with 1 hole between them for every 11 atoms.", "The crystal comes out as a metal with its U, which suits insulators: a U favours moments, and an order of charges or orbitals that would open a gap can be missed."]}, "run_times": {"this_property": ["Our DFT code, r²SCAN+U+rVV10 single point with Bader charges (11 atoms, 256 k-points, spin-polarised): 46 s on 16 vCPUs (Intel Xeon)."]}}